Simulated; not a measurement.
{"material": "amorphous Ga₀.₈Si₀.₂O₁.₃₇N₀.₁₅ on GaN", "family": "amorphous insulators on GaN and silicon carbide", "design": {"channel": "GaN", "host": "Ga", "guest": "Si", "share": 0.2, "nitrogen": 0.1}, "what": "one cell of amorphous Ga₀.₈Si₀.₂O₁.₃₇N₀.₁₅", "formula": "Ga40N8O68Si10", "method": "Quenched from the melt with the learned potential PET-MAD, which also gave the vibrations, and relaxed with its cell in r²SCAN (our DFT code). The gap with vibrations is from one snapshot, so its difference from the gap at rest is noisy. A gap is at Γ. It passes over one filled level for every 20 anions, and up to as many empty ones that are spread over fewer than ten atoms. The optical permittivity is from r²SCAN in VASP.", "check_against_measurements": {"summary": "Barriers for holes were compared with 18 photoemission values from three groups, mostly of simple oxides on GaN. A change of insulator within one group's values was 0.63 eV off, against 1.03 eV for predicting no change, but among the metal oxides alone it was hardly better than predicting no change. Barriers for electrons failed the same check (1.6 eV off, no better than no change), and oxynitrides, the interface's own dipole and the other properties are unchecked.", "properties": {"barrier for holes": {"bar": "missed, with an error in a change of 0.63 eV, where 0.5 was allowed and predicting no change gives 1.03", "least_change_taken_as_resolved": "0.65 eV"}}, "failed": {"barrier for electrons": "an error in a change of 1.63 eV, against a bar of 0.50 and 1.60 for predicting no change"}}, "known_limit": "Against 12 measured cases on GaN and SiC, ten of this method's conduction edges were within about 0.8 eV, as often high as low. MgO's was about 3 eV too low, and that of an oxide of Al and Ti 1.5 eV too high. So a change in the barrier for electrons between insulators was no better than predicting none.", "caveats": ["By our own rule, a cell is partly crystallised if its cations' strongest Bragg peak is over half a perfect crystal's. Glassy ones have 0.15 to 0.4 of it, and some lie between.", "The hybrid's gaps of these glasses can miss those of real films by about 2 eV either way. Silica's is 9.9 eV against a measured 8.9 (Afanas'ev and Stesmans, 2000), and MgO's barriers on GaN are 2.3 eV for holes and 0.1 for electrons, against a measured 1.2 and 2.8 (Supardan and colleagues, 2019)."], "quench_ps": 15.3, "partly_crystallised": false, "density_g_cm3": 4.583, "optical_permittivity_zz": 3.319, "gap_ev": {"r2scan": 3.031, "hse06": 4.128, "dielectric_dependent_pbe0": 5.345, "dielectric_dependent_pbe0_with_vibrations": 5.168}, "cations": {"Ga": {"anions_around": 4.35, "median_bond_angstrom": 1.892}, "Si": {"anions_around": 4.1, "median_bond_angstrom": 1.64}}, "largest_force_left_ev_angstrom": 0.041, "structure_from_learned_potential": {"lattice_angstrom": [[11.584, 0.0, 0.0], [0.0, 11.584, 0.0], [0.0, 0.0, 11.584]], "sites_fractional": [["Ga", 0.5498, 0.1778, 0.7352], ["Si", 0.2835, 0.0561, 0.6965], ["Ga", 0.7134, 0.6919, 0.2634], ["O", 0.5982, 0.6745, 0.6354], ["O", 0.9744, 0.4608, 0.975], ["O", 0.8873, 0.3422, 0.8071], ["Ga", 0.5771, 0.7819, 0.5259], ["O", 0.8691, 0.71, 0.6139], ["N", 0.4596, 0.8935, 0.4934], ["O", 0.7371, 0.8695, 0.2666], ["Ga", 0.7619, 0.1669, 0.514], ["Ga", 0.0723, 0.8671, 0.3477], ["O", 0.765, 0.3554, 0.2558], ["N", 0.2665, 0.9079, 0.6993], ["Ga", 0.3081, 0.6199, 0.7519], ["Ga", 0.6862, 0.9834, 0.1598], ["Ga", 0.2634, 0.3992, 0.8978], ["O", 0.1688, 0.6989, 0.7591], ["Si", 0.4104, 0.2171, 0.3317], ["O", 0.3503, 0.2744, 0.2114], ["Si", 0.1633, 0.8404, 0.7809], ["Ga", 0.2232, 0.0316, 0.4179], ["O", 0.3615, 0.2899, 0.4463], ["Ga", 0.9287, 0.7152, 0.146], ["O", 0.2561, 0.1097, 0.8208], ["O", 0.4319, 0.8892, 0.9657], ["O", 0.3427, 0.6164, 0.3521], ["O", 0.5215, 0.1553, 0.4174], ["Si", 0.6248, 0.405, 0.9218], ["O", 0.026, 0.0958, 0.7798], ["O", 0.5843, 0.3391, 0.0458], ["Ga", 0.0212, 0.6844, 0.6662], ["O", 0.876, 0.6641, 0.29], ["O", 0.664, 0.1481, 0.1421], ["O", 0.045, 0.6548, 0.0571], ["Ga", 0.2158, 0.2811, 0.5099], ["O", 0.2106, 0.4475, 0.5083], ["N", 0.7153, 0.3252, 0.5139], ["O", 0.5233, 0.3243, 0.3109], ["O", 0.6096, 0.9086, 0.7439], ["O", 0.5319, 0.9712, 0.2149], ["Ga", 0.5819, 0.6247, 0.7956], ["Ga", 0.7995, 0.4172, 0.406], ["O", 0.3383, 0.6686, 0.5972], ["O", 0.8738, 0.9385, 0.9231], ["Si", 0.7024, 0.9639, 0.6567], ["Ga", 0.0406, 0.3577, 0.2905], ["Ga", 0.6695, 0.7439, 0.0035], ["O", 0.9512, 0.2295, 0.2466], ["Ga", 0.6774, 0.367, 0.6737], ["Ga", 0.5681, 0.9439, 0.8916], ["Ga", 0.1362, 0.0647, 0.1598], ["O", 0.0698, 0.4646, 0.1858], ["O", 0.9308, 0.1524, 0.5297], ["O", 0.6907, 0.7164, 0.8551], ["O", 0.9343, 0.8444, 0.4242], ["O", 0.0366, 0.0663, 0.0256], ["O", 0.0336, 0.8468, 0.7153], ["Ga", 0.2682, 0.7519, 0.3086], ["O", 0.1975, 0.1851, 0.0695], ["O", 0.7102, 0.509, 0.7233], ["Ga", 0.0338, 0.3822, 0.768], ["Ga", 0.7991, 0.9252, 0.3999], ["O", 0.8442, 0.0385, 0.1347], ["O", 0.2877, 0.722, 0.0254], ["O", 0.2325, 0.9465, 0.1165], ["Ga", 0.6184, 0.3884, 0.2028], ["Ga", 0.9105, 0.68, 0.4475], ["O", 0.5336, 0.4974, 0.878], ["Ga", 0.4998, 0.8622, 0.3252], ["Ga", 0.1266, 0.1476, 0.9063], ["N", 0.0847, 0.0287, 0.3134], ["O", 0.1392, 0.8748, 0.9113], ["O", 0.8015, 0.082, 0.3797], ["O", 0.4238, 0.6965, 0.8356], ["Si", 0.4123, 0.7439, 0.9734], ["O", 0.7785, 0.5694, 0.4634], ["Si", 0.3304, 0.2273, 0.0831], ["O", 0.4197, 0.1152, 0.071], ["Ga", 0.8168, 0.2117, 0.1607], ["Ga", 0.5042, 0.0481, 0.5303], ["N", 0.2042, 0.1142, 0.5731], ["Si", 0.0769, 0.5149, 0.0558], ["Si", 0.9291, 0.9759, 0.0429], ["O", 0.3643, 0.3079, 0.976], ["O", 0.3838, 0.8185, 0.2267], ["Ga", 0.0568, 0.4777, 0.5379], ["O", 0.0184, 0.5218, 0.6907], ["Ga", 0.1549, 0.8046, 0.0608], ["Ga", 0.0495, 0.1548, 0.6338], ["O", 0.7718, 0.695, 0.1101], ["Ga", 0.5048, 0.5866, 0.3451], ["N", 0.5872, 0.7264, 0.3693], ["Ga", 0.747, 0.6131, 0.6161], ["O", 0.3351, 0.0919, 0.3244], ["O", 0.1176, 0.2539, 0.3852], ["O", 0.5253, 0.3108, 0.6437], ["O", 0.0557, 0.6417, 0.5065], ["Ga", 0.3341, 0.5419, 0.4971], ["O", 0.9858, 0.8632, 0.1088], ["O", 0.4865, 0.4916, 0.4762], ["Ga", 0.3129, 0.8304, 0.5614], ["O", 0.6108, 0.544, 0.2354], ["O", 0.2001, 0.4997, 0.9988], ["O", 0.8335, 0.985, 0.6829], ["O", 0.961, 0.4278, 0.4158], ["Ga", 0.9417, 0.9583, 0.7869], ["O", 0.1306, 0.3059, 0.8682], ["O", 0.7498, 0.4565, 0.957], ["O", 0.6614, 0.9082, 0.0165], ["Ga", 0.3937, 0.9534, 0.1228], ["O", 0.6454, 0.3004, 0.8254], ["O", 0.7061, 0.8857, 0.5327], ["Ga", 0.5337, 0.3286, 0.4803], ["O", 0.5223, 0.6969, 0.0437], ["O", 0.1262, 0.76, 0.2375], ["O", 0.0795, 0.3143, 0.6259], ["N", 0.2186, 0.8606, 0.4316], ["Ga", 0.563, 0.1776, 0.0247], ["O", 0.8555, 0.2646, 0.0196], ["Si", 0.8662, 0.3775, 0.942], ["Ga", 0.9793, 0.138, 0.375], ["O", 0.5605, 0.1044, 0.8818], ["O", 0.4196, 0.0909, 0.6667], ["N", 0.6469, 0.095, 0.6145], ["O", 0.2929, 0.4681, 0.7611]]}, "structure_after_r2scan": {"lattice_angstrom": [[11.865, -0.113, 0.259], [-0.113, 11.745, -0.003], [0.259, -0.003, 11.109]], "sites_fractional": [["Ga", 0.546, 0.1753, 0.7323], ["Si", 0.2801, 0.0573, 0.6967], ["Ga", 0.7109, 0.6869, 0.2559], ["O", 0.5965, 0.6657, 0.634], ["O", 0.9673, 0.4712, 0.9665], ["O", 0.8863, 0.3493, 0.7974], ["Ga", 0.5776, 0.7789, 0.5295], ["O", 0.8744, 0.7107, 0.6266], ["N", 0.466, 0.8891, 0.4939], ["O", 0.7294, 0.872, 0.2627], ["Ga", 0.765, 0.1655, 0.5152], ["Ga", 0.0754, 0.8636, 0.3502], ["O", 0.7673, 0.3559, 0.2534], ["N", 0.2664, 0.9104, 0.7039], ["Ga", 0.3025, 0.624, 0.7592], ["Ga", 0.688, 0.9865, 0.153], ["Ga", 0.2603, 0.3993, 0.8857], ["O", 0.1664, 0.7013, 0.7576], ["Si", 0.4065, 0.2153, 0.3322], ["O", 0.3449, 0.2793, 0.2161], ["Si", 0.1612, 0.8406, 0.7847], ["Ga", 0.2226, 0.0285, 0.4208], ["O", 0.3563, 0.2847, 0.4538], ["Ga", 0.9234, 0.7184, 0.1383], ["O", 0.2482, 0.1129, 0.8246], ["O", 0.4292, 0.8913, 0.9733], ["O", 0.3478, 0.6188, 0.3511], ["O", 0.5122, 0.1551, 0.4169], ["Si", 0.6247, 0.4055, 0.9229], ["O", 0.0193, 0.0933, 0.7876], ["O", 0.5783, 0.3377, 0.0502], ["Ga", 0.0241, 0.6857, 0.6665], ["O", 0.8666, 0.6616, 0.2859], ["O", 0.6688, 0.1494, 0.1382], ["O", 0.0446, 0.6581, 0.0561], ["Ga", 0.2079, 0.2855, 0.5057], ["O", 0.2066, 0.4521, 0.4915], ["N", 0.7191, 0.3192, 0.5107], ["O", 0.5204, 0.3221, 0.3085], ["O", 0.5987, 0.9015, 0.7428], ["O", 0.5358, 0.9763, 0.2121], ["Ga", 0.5702, 0.6207, 0.8004], ["Ga", 0.8047, 0.4199, 0.4083], ["O", 0.3389, 0.6728, 0.5978], ["O", 0.8913, 0.9114, 0.936], ["Si", 0.6976, 0.9605, 0.6586], ["Ga", 0.043, 0.3526, 0.2802], ["Ga", 0.6793, 0.755, 0.9867], ["O", 0.9492, 0.2276, 0.2473], ["Ga", 0.6777, 0.3648, 0.6697], ["Ga", 0.5583, 0.949, 0.8934], ["Ga", 0.1412, 0.0614, 0.1633], ["O", 0.0797, 0.4562, 0.1687], ["O", 0.9301, 0.1518, 0.537], ["O", 0.6958, 0.7032, 0.8369], ["O", 0.931, 0.8415, 0.4195], ["O", 0.041, 0.0599, 0.0325], ["O", 0.0367, 0.8489, 0.718], ["Ga", 0.2746, 0.752, 0.3116], ["O", 0.1974, 0.1859, 0.0737], ["O", 0.7019, 0.5023, 0.7293], ["Ga", 0.0341, 0.3851, 0.7642], ["Ga", 0.8023, 0.9226, 0.3929], ["O", 0.8427, 0.0415, 0.1321], ["O", 0.2967, 0.7161, 0.0409], ["O", 0.2369, 0.9468, 0.1224], ["Ga", 0.6252, 0.3877, 0.2042], ["Ga", 0.9041, 0.6808, 0.4485], ["O", 0.5319, 0.4953, 0.8913], ["Ga", 0.5101, 0.8582, 0.3202], ["Ga", 0.1199, 0.153, 0.9104], ["N", 0.0868, 0.0252, 0.3221], ["O", 0.1407, 0.8646, 0.9239], ["O", 0.8081, 0.078, 0.3796], ["O", 0.4226, 0.6945, 0.8401], ["Si", 0.4176, 0.7477, 0.9825], ["O", 0.7859, 0.5663, 0.4786], ["Si", 0.3271, 0.2326, 0.0828], ["O", 0.4175, 0.1246, 0.0737], ["Ga", 0.8187, 0.2119, 0.1611], ["Ga", 0.5055, 0.043, 0.528], ["N", 0.2018, 0.111, 0.5739], ["Si", 0.0736, 0.5211, 0.0414], ["Si", 0.9355, 0.9691, 0.0552], ["O", 0.3553, 0.3158, 0.9713], ["O", 0.3893, 0.825, 0.2288], ["Ga", 0.0595, 0.4915, 0.5204], ["O", 0.0284, 0.5233, 0.684], ["Ga", 0.168, 0.799, 0.0712], ["Ga", 0.0501, 0.152, 0.6362], ["O", 0.7734, 0.7021, 0.0965], ["Ga", 0.5045, 0.5861, 0.3441], ["N", 0.5874, 0.7233, 0.3658], ["Ga", 0.7492, 0.6213, 0.6404], ["O", 0.3354, 0.0886, 0.3169], ["O", 0.1174, 0.2529, 0.3767], ["O", 0.5248, 0.3092, 0.6469], ["O", 0.0517, 0.6508, 0.4948], ["Ga", 0.3324, 0.5413, 0.5023], ["O", 0.9813, 0.8666, 0.1389], ["O", 0.479, 0.4879, 0.4766], ["Ga", 0.3171, 0.8317, 0.5621], ["O", 0.616, 0.5412, 0.2335], ["O", 0.1888, 0.5174, 0.9616], ["O", 0.8204, 0.9838, 0.7013], ["O", 0.9639, 0.4289, 0.4083], ["Ga", 0.9379, 0.9549, 0.788], ["O", 0.1255, 0.3092, 0.8691], ["O", 0.747, 0.4517, 0.9646], ["O", 0.6656, 0.9145, 0.0023], ["Ga", 0.3915, 0.9663, 0.1378], ["O", 0.6451, 0.2993, 0.8268], ["O", 0.709, 0.8797, 0.5337], ["Ga", 0.5244, 0.3273, 0.4807], ["O", 0.5332, 0.7081, 0.0385], ["O", 0.1371, 0.7569, 0.2394], ["O", 0.0857, 0.3078, 0.6254], ["N", 0.2196, 0.8605, 0.4347], ["Ga", 0.5637, 0.1801, 0.0295], ["O", 0.8647, 0.2683, 0.0163], ["Si", 0.8638, 0.3821, 0.9387], ["Ga", 0.982, 0.1354, 0.376], ["O", 0.5568, 0.1054, 0.8825], ["O", 0.4159, 0.0903, 0.6664], ["N", 0.6447, 0.0889, 0.6126], ["O", 0.3032, 0.4722, 0.7448]]}, "run_times": ["r²SCAN and HSE06 on the channel's crystal in our DFT code (4 atoms): 11 s on 16 vCPUs (Intel Xeon).", "melt, quench and vibrations of the glass with PET-MAD, 6 runs (126 atoms): 2,310 to 6,948 s each on 4 vCPUs (AMD EPYC).", "r²SCAN relaxation of the glass in our DFT code, 6 runs (126 atoms): 260 to 411 s each on 16 vCPUs (Intel Xeon).", "levels of the glass in our DFT code, once with HSE06 and twice with dielectric-dependent PBE0, 6 runs (126 atoms): 639 to 1,216 s each on 16 vCPUs (Intel Xeon).", "melt and quench of the insulator on the channel with PET-MAD, 10 runs (303 atoms): 795 to 1,922 s each on 16 vCPUs (AMD EPYC, Intel Xeon).", "r²SCAN relaxation of the stack in our DFT code, 10 runs (393 atoms): 368 to 1,239 s each on 16 vCPUs (Intel Xeon)."]}